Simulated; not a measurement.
{"series": "The Ba–Sn system: Hall coefficients", "what_changes": "the structure, and the share of Sn where the formulas differ", "about": "These values are gathered from the members' own records, and the series may have further members that aren't given here. A pair of members is compared in the methods that have both. The methods disagree on it if two put it in opposite orders, each by more than any stated margin, and it's otherwise too close to tell if one is within that margin. Signs are counted likewise. A percentage is null where the mean size is within the margin. Agreement between methods doesn't show that they're right.", "quantities": [{"quantity": "the mean weak-field Hall coefficient at 295 K, for equal mean free paths, in 1e-10 m³/C", "methods_and_checks": ["Plane-wave PAW DFT, on perfect crystals at zero pressure, some of which may really be disordered, or stable only at another pressure or temperature. The main method is r²SCAN. Every method takes the main one's 0 K lattice. The transport is semiclassical, and the scattering isn't calculated: all states are assumed to have equal paths. The mean is a third of the Hall tensor's trace, and is negative for electrons. Our Hall coefficients missed their lab check, which was fixed beforehand for equal paths. In 15 nonmagnetic compounds at room temperature, two of them silicides and none an aluminide, the main method's differed from the measured ones by a median 59%, with one sign wrong, and 5 of 14 elements' signs were wrong too. For equal times the compounds' differed by 57%, with no sign wrong. With the phonons' own scattering they differed by 39%, with no sign wrong, in the 14 that gave a value. Most of the measurements are of films or were read off figures, and three doubtful ones were left out. Other studies of three of our worst misses, which we looked for only afterwards, differ from those used by up to tenfold and lie nearer to ours, so these figures may overstate our errors up to twofold."], "members": [{"member": "Ba5Sn3 (I4/mcm)", "note": "In r²SCAN, LAK, HSE06 and r²SCAN with spin–orbit coupling its Fermi surface is small, so a slight shift of its bands or slight doping could change these values greatly. In r²SCAN its bands' parts of the mean Hall coefficient for equal paths nearly cancel, so unequal scattering could change even its sign. In r²SCAN its ρλ differs 2.6-fold between directions, so a polycrystal's Hall coefficient can lie far from this mean.", "r²SCAN": -20.2, "PBEsol": -24.8, "LAK": -29.9, "HSE06": -0.914, "r²SCAN with spin–orbit coupling": -23.9}, {"member": "BaSn (Cmcm)", "note": "The mean Hall coefficient's sign depends on the scattering: r²SCAN's for equal paths is the opposite of that for equal times and the phonons' own scattering in r²SCAN and PBEsol, and so may be wrong. In r²SCAN its ρλ differs 4.9-fold between directions, so a polycrystal's Hall coefficient can lie far from this mean.", "r²SCAN": -22.1, "PBEsol": -16.3, "LAK": -19.1, "HSE06": -26.1, "r²SCAN with spin–orbit coupling": -22.0}, {"member": "Ba3Sn5 (Cmcm)", "note": "In HSE06 the program warned of a possible lower state, with a gap or unpaired spins, though true metals can get that warning too. None was searched for. In r²SCAN its bands' parts of the mean Hall coefficient for equal paths nearly cancel, so unequal scattering could change even its sign.", "r²SCAN": 3.43, "PBEsol": 3.33, "LAK": 3.67, "HSE06": 3.59, "r²SCAN with spin–orbit coupling": 4.11}, {"member": "BaSn3 (P6_3/mmc)", "note": "In HSE06 the program warned of a possible lower state, with a gap or unpaired spins, though true metals can get that warning too. None was searched for. In r²SCAN its ρλ differs 5.9-fold between directions, so a polycrystal's Hall coefficient can lie far from this mean.", "r²SCAN": -5.63, "PBEsol": -4.39, "LAK": -5.39, "HSE06": -5.15, "r²SCAN with spin–orbit coupling": -8.68}, {"member": "BaSn5 (P6/mmm)", "note": "In HSE06 the program warned of a possible lower state, with a gap or unpaired spins, though true metals can get that warning too. None was searched for. In r²SCAN its bands' parts of the mean Hall coefficient for equal paths nearly cancel, so unequal scattering could change even its sign. In r²SCAN its ρλ differs 3.4-fold between directions, so a polycrystal's Hall coefficient can lie far from this mean.", "r²SCAN": 0.693, "PBEsol": 0.767, "LAK": 0.666, "HSE06": 0.672, "r²SCAN with spin–orbit coupling": 2.09}], "agreement": {"margin": 0.05, "all methods": {"on_each_member's_sign": {"agree": 5, "disagree": 0}, "on_each_pair's_order": {"agree": 8, "disagree": 2}}, "PBEsol against r²SCAN": {"on_each_member's_sign": {"agree": 5, "disagree": 0}, "on_each_pair's_order": {"agree": 9, "disagree": 1}, "mean_difference": 0.483, "mean_absolute_difference_as_percent_of_the_mean_size": 22.7, "mean_absolute_difference_in_changes_between_members_as_percent_of_their_mean_size": 30.8}, "LAK against r²SCAN": {"on_each_member's_sign": {"agree": 5, "disagree": 0}, "on_each_pair's_order": {"agree": 9, "disagree": 1}, "mean_difference": -1.25, "mean_absolute_difference_as_percent_of_the_mean_size": 25.4, "mean_absolute_difference_in_changes_between_members_as_percent_of_their_mean_size": 35.7}, "HSE06 against r²SCAN": {"on_each_member's_sign": {"agree": 5, "disagree": 0}, "on_each_pair's_order": {"agree": 9, "disagree": 1}, "mean_difference": 3.18, "mean_absolute_difference_as_percent_of_the_mean_size": 46.0, "mean_absolute_difference_in_changes_between_members_as_percent_of_their_mean_size": 65.4}, "r²SCAN with spin–orbit coupling against r²SCAN": {"on_each_member's_sign": {"agree": 5, "disagree": 0}, "on_each_pair's_order": {"agree": 9, "disagree": 1}, "mean_difference": -0.915, "mean_absolute_difference_as_percent_of_the_mean_size": 17.1, "mean_absolute_difference_in_changes_between_members_as_percent_of_their_mean_size": 19.4}}}, {"quantity": "the mean weak-field Hall coefficient at 295 K, for equal relaxation times, in 1e-10 m³/C", "methods_and_checks": ["Plane-wave PAW DFT, on perfect crystals at zero pressure, some of which may really be disordered, or stable only at another pressure or temperature. The main method is r²SCAN. Every method takes the main one's 0 K lattice. The transport is semiclassical, and the scattering isn't calculated: all states are assumed to have equal times. The mean is a third of the Hall tensor's trace, and is negative for electrons. Our Hall coefficients missed their lab check, which was fixed beforehand for equal paths. In 15 nonmagnetic compounds at room temperature, two of them silicides and none an aluminide, the main method's differed from the measured ones by a median 59%, with one sign wrong, and 5 of 14 elements' signs were wrong too. For equal times the compounds' differed by 57%, with no sign wrong. With the phonons' own scattering they differed by 39%, with no sign wrong, in the 14 that gave a value. Most of the measurements are of films or were read off figures, and three doubtful ones were left out. Other studies of three of our worst misses, which we looked for only afterwards, differ from those used by up to tenfold and lie nearer to ours, so these figures may overstate our errors up to twofold."], "members": [{"member": "Ba5Sn3 (I4/mcm)", "note": "In r²SCAN, LAK, HSE06 and r²SCAN with spin–orbit coupling its Fermi surface is small, so a slight shift of its bands or slight doping could change these values greatly. In r²SCAN its bands' parts of the mean Hall coefficient for equal paths nearly cancel, so unequal scattering could change even its sign. In r²SCAN its ρλ differs 2.6-fold between directions, so a polycrystal's Hall coefficient can lie far from this mean.", "r²SCAN": -6.9, "PBEsol": -7.33, "LAK": 2.03, "HSE06": -84.7, "r²SCAN with spin–orbit coupling": -11.8}, {"member": "BaSn (Cmcm)", "note": "The mean Hall coefficient's sign depends on the scattering: r²SCAN's for equal paths is the opposite of that for equal times and the phonons' own scattering in r²SCAN and PBEsol, and so may be wrong. In r²SCAN its ρλ differs 4.9-fold between directions, so a polycrystal's Hall coefficient can lie far from this mean.", "r²SCAN": 34.6, "PBEsol": 5.42, "LAK": 92.8, "HSE06": 30.1, "r²SCAN with spin–orbit coupling": 34.1}, {"member": "Ba3Sn5 (Cmcm)", "note": "In HSE06 the program warned of a possible lower state, with a gap or unpaired spins, though true metals can get that warning too. None was searched for. In r²SCAN its bands' parts of the mean Hall coefficient for equal paths nearly cancel, so unequal scattering could change even its sign.", "r²SCAN": 5.47, "PBEsol": 7.45, "LAK": 6.63, "HSE06": 5.91, "r²SCAN with spin–orbit coupling": 7.96}, {"member": "BaSn3 (P6_3/mmc)", "note": "In HSE06 the program warned of a possible lower state, with a gap or unpaired spins, though true metals can get that warning too. None was searched for. In r²SCAN its ρλ differs 5.9-fold between directions, so a polycrystal's Hall coefficient can lie far from this mean.", "r²SCAN": -8.78, "PBEsol": -8.91, "LAK": -8.42, "HSE06": -8.48, "r²SCAN with spin–orbit coupling": -10.6}, {"member": "BaSn5 (P6/mmm)", "note": "In HSE06 the program warned of a possible lower state, with a gap or unpaired spins, though true metals can get that warning too. None was searched for. In r²SCAN its bands' parts of the mean Hall coefficient for equal paths nearly cancel, so unequal scattering could change even its sign. In r²SCAN its ρλ differs 3.4-fold between directions, so a polycrystal's Hall coefficient can lie far from this mean.", "r²SCAN": 1.07, "PBEsol": 0.888, "LAK": 0.883, "HSE06": 1.11, "r²SCAN with spin–orbit coupling": 1.62}], "agreement": {"margin": 0.05, "all methods": {"on_each_member's_sign": {"agree": 4, "disagree": 1}, "on_each_pair's_order": {"agree": 7, "disagree": 3}}, "PBEsol against r²SCAN": {"on_each_member's_sign": {"agree": 5, "disagree": 0}, "on_each_pair's_order": {"agree": 9, "disagree": 1}, "mean_difference": -5.59, "mean_absolute_difference_as_percent_of_the_mean_size": 56.1, "mean_absolute_difference_in_changes_between_members_as_percent_of_their_mean_size": 63.2}, "LAK against r²SCAN": {"on_each_member's_sign": {"agree": 4, "disagree": 1}, "on_each_pair's_order": {"agree": 9, "disagree": 1}, "mean_difference": 13.7, "mean_absolute_difference_as_percent_of_the_mean_size": 121.1, "mean_absolute_difference_in_changes_between_members_as_percent_of_their_mean_size": 126.4}, "HSE06 against r²SCAN": {"on_each_member's_sign": {"agree": 5, "disagree": 0}, "on_each_pair's_order": {"agree": 9, "disagree": 1}, "mean_difference": -16.3, "mean_absolute_difference_as_percent_of_the_mean_size": 146.2, "mean_absolute_difference_in_changes_between_members_as_percent_of_their_mean_size": 162.7}, "r²SCAN with spin–orbit coupling against r²SCAN": {"on_each_member's_sign": {"agree": 5, "disagree": 0}, "on_each_pair's_order": {"agree": 9, "disagree": 1}, "mean_difference": -0.836, "mean_absolute_difference_as_percent_of_the_mean_size": 18.1, "mean_absolute_difference_in_changes_between_members_as_percent_of_their_mean_size": 17.3}}}, {"quantity": "the transverse magnetoresistance at 295 K, in 10 T and for a path of 10 nm, in %", "methods_and_checks": ["Plane-wave PAW DFT, on perfect crystals at zero pressure, some of which may really be disordered, or stable only at another pressure or temperature. The main method is r²SCAN. Every method takes the main one's 0 K lattice. The transport is semiclassical, and the scattering isn't calculated: all states are assumed to have equal paths. It's a mean over three axes at right angles, and has no lab check."], "members": [{"member": "Ba5Sn3 (I4/mcm)", "note": "In r²SCAN, LAK, HSE06 and r²SCAN with spin–orbit coupling its Fermi surface is small, so a slight shift of its bands or slight doping could change these values greatly.", "r²SCAN": 2.3, "PBEsol": 2.0, "LAK": 2.7, "HSE06": 2.9, "r²SCAN with spin–orbit coupling": 2.2}, {"member": "BaSn (Cmcm)", "note": "In LAK the program warned that the magnetoresistance hadn't converged for some directions of the field.", "r²SCAN": 1.9, "PBEsol": 1.8, "LAK": 2.8, "HSE06": 2.1, "r²SCAN with spin–orbit coupling": 1.9}, {"member": "Ba3Sn5 (Cmcm)", "note": "In HSE06 the program warned of a possible lower state, with a gap or unpaired spins, though true metals can get that warning too. None was searched for.", "r²SCAN": 2.8, "PBEsol": 3.2, "LAK": 2.9, "HSE06": 2.8, "r²SCAN with spin–orbit coupling": 3.2}, {"member": "BaSn3 (P6_3/mmc)", "note": "In HSE06 the program warned of a possible lower state, with a gap or unpaired spins, though true metals can get that warning too. None was searched for.", "r²SCAN": 3.0, "PBEsol": 3.4, "LAK": 3.0, "HSE06": 3.1, "r²SCAN with spin–orbit coupling": 2.2}, {"member": "BaSn5 (P6/mmm)", "note": "In HSE06 the program warned of a possible lower state, with a gap or unpaired spins, though true metals can get that warning too. None was searched for.", "r²SCAN": 4.7, "PBEsol": 4.6, "LAK": 4.7, "HSE06": 4.8, "r²SCAN with spin–orbit coupling": 3.7}], "agreement": {"margin": 0.01, "all methods": {"on_each_member's_sign": {"agree": 5, "disagree": 0}, "on_each_pair's_order": {"agree": 6, "disagree": 3, "too_close_to_tell": 1}}, "PBEsol against r²SCAN": {"on_each_member's_sign": {"agree": 5, "disagree": 0}, "on_each_pair's_order": {"agree": 10, "disagree": 0}, "mean_difference": 0.06, "mean_absolute_difference_as_percent_of_the_mean_size": 8.8, "mean_absolute_difference_in_changes_between_members_as_percent_of_their_mean_size": 30.2}, "LAK against r²SCAN": {"on_each_member's_sign": {"agree": 5, "disagree": 0}, "on_each_pair's_order": {"agree": 9, "disagree": 1}, "mean_difference": 0.28, "mean_absolute_difference_as_percent_of_the_mean_size": 9.5, "mean_absolute_difference_in_changes_between_members_as_percent_of_their_mean_size": 34.9}, "HSE06 against r²SCAN": {"on_each_member's_sign": {"agree": 5, "disagree": 0}, "on_each_pair's_order": {"agree": 9, "disagree": 1}, "mean_difference": 0.2, "mean_absolute_difference_as_percent_of_the_mean_size": 6.8, "mean_absolute_difference_in_changes_between_members_as_percent_of_their_mean_size": 20.6}, "r²SCAN with spin–orbit coupling against r²SCAN": {"on_each_member's_sign": {"agree": 5, "disagree": 0}, "on_each_pair's_order": {"agree": 8, "disagree": 1, "too_close_to_tell": 1}, "mean_difference": -0.3, "mean_absolute_difference_as_percent_of_the_mean_size": 15.6, "mean_absolute_difference_in_changes_between_members_as_percent_of_their_mean_size": 57.1}}}]}